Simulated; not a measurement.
{"formula": "Pd7Se2", "space_group": "P2_1/c", "property": "shifts of the vibrations at Γ with pressure", "method": {"name": "harmonic modes at Γ, from force constants by perturbation theory in r²SCAN, in cells with 2% less and more volume, with the shape and atoms relaxed", "program": "The DFT code, with our own scripts for the modes and their slopes", "known_error": "In our only test on a metal, Sb, the slope was nearly twice the measured one, while in 14 insulators without moments, half of 62 measured slopes, all under 10 cm⁻¹ per GPa, were met within 0.4."}, "notes": ["A Grüneisen parameter is −d ln ν/d ln V, and a slope is that times the frequency over the bulk modulus, both at zero pressure and 0 K.", "Under 50 cm⁻¹ neither a Grüneisen parameter nor a slope counts as a value, since a small error in the forces can change them much.", "In our tests, two codes' Grüneisen parameters differed by up to 0.15 for lines above 170 cm⁻¹, and mostly by up to 0.4 for those from 90 to 150, and none under 90 was compared. For a line near 90 cm⁻¹ that pressure softens fast, they were −5.9 and −4.4.", "In our tests on 20 non-magnetic metals in r²SCAN, 1.5 times the k-points along each axis changed the highest line's Grüneisen parameter by 3% or less in 18, and by 10 and 14% in the other two.", "The cell's angles change too, so the axes' changes needn't add up to the volume's.", "The k-points can move a metal's low modes far: in our tests a denser mesh raised one by half in one metal, and made a large imaginary one real in another."], "caution": "Some of these results are doubtful; see the notes after them.", "structure": {"cell": {"a": 5.596, "b": 5.372, "c": 9.485, "beta": 93.62}, "sites": [["Pd", "2a", 0, 0, 0], ["Pd", "4e", 0.0708, 0.1547, 0.2926], ["Pd", "4e", 0.2955, 0.0816, 0.5738], ["Pd", "4e", 0.4696, 0.5985, 0.6498], ["Se", "4e", 0.2733, 0.7281, 0.8787]], "relaxed_in": "r²SCAN", "starting_structure": "a measured one from the Crystallography Open Database"}, "values": {"highest_mode_slope_cm-1_per_GPa": 2.7, "highest_mode_gruneisen_parameter": 1.76, "least_gruneisen_parameter_of_modes_from_50_cm-1": 1.76, "modes": [{"frequency_cm-1": 41, "symmetry": "Au", "allowed_in": "infrared", "gruneisen_parameter": null, "slope_cm-1_per_GPa": null, "kinetic_energy_and_motion": "Pd 79%, Se 21%"}, {"frequency_cm-1": 43, "symmetry": "Bu", "allowed_in": "infrared", "gruneisen_parameter": null, "slope_cm-1_per_GPa": null, "kinetic_energy_and_motion": "Pd 89%"}, {"frequency_cm-1": 50, "symmetry": "Bg", "allowed_in": "Raman", "gruneisen_parameter": null, "slope_cm-1_per_GPa": null, "kinetic_energy_and_motion": "Pd 89%"}, {"frequency_cm-1": 58, "symmetry": "Ag", "allowed_in": "Raman", "gruneisen_parameter": 2.8, "slope_cm-1_per_GPa": 1.1, "kinetic_energy_and_motion": "Pd 93%"}, {"frequency_cm-1": 63, "symmetry": "Bg", "allowed_in": "Raman", "gruneisen_parameter": 2.6, "slope_cm-1_per_GPa": 1.2, "kinetic_energy_and_motion": "Pd 83%, Se 17%"}, {"frequency_cm-1": 69, "symmetry": "Bu", "allowed_in": "infrared", "gruneisen_parameter": 1.8, "slope_cm-1_per_GPa": 0.9, "kinetic_energy_and_motion": "Pd 68%, Se 32%"}, {"frequency_cm-1": 73, "symmetry": "Au", "allowed_in": "infrared", "gruneisen_parameter": 2.6, "slope_cm-1_per_GPa": 1.3, "kinetic_energy_and_motion": "Pd 87%"}, {"frequency_cm-1": 78, "symmetry": "Bg", "allowed_in": "Raman", "gruneisen_parameter": 4.3, "slope_cm-1_per_GPa": 2.3, "kinetic_energy_and_motion": "Pd 89%"}, {"frequency_cm-1": 81, "symmetry": "Bu", "allowed_in": "infrared", "gruneisen_parameter": 2.8, "slope_cm-1_per_GPa": 1.6, "kinetic_energy_and_motion": "Pd 94%"}, {"frequency_cm-1": 81, "symmetry": "Au", "allowed_in": "infrared", "gruneisen_parameter": 2.5, "slope_cm-1_per_GPa": 1.4, "kinetic_energy_and_motion": "Pd 86%"}, {"frequency_cm-1": 82, "symmetry": "Ag", "allowed_in": "Raman", "gruneisen_parameter": 2.6, "slope_cm-1_per_GPa": 1.5, "kinetic_energy_and_motion": "Pd 94%"}, {"frequency_cm-1": 85, "symmetry": "Ag", "allowed_in": "Raman", "gruneisen_parameter": 3.1, "slope_cm-1_per_GPa": 1.9, "kinetic_energy_and_motion": "Pd 91%"}, {"frequency_cm-1": 86, "symmetry": "Au", "allowed_in": "infrared", "gruneisen_parameter": 2.7, "slope_cm-1_per_GPa": 1.6, "kinetic_energy_and_motion": "Pd 100%"}, {"frequency_cm-1": 93, "symmetry": "Ag", "allowed_in": "Raman", "gruneisen_parameter": 2.9, "slope_cm-1_per_GPa": 1.9, "kinetic_energy_and_motion": "Pd 91%"}, {"frequency_cm-1": 94, "symmetry": "Bg", "allowed_in": "Raman", "gruneisen_parameter": 2.9, "slope_cm-1_per_GPa": 1.9, "kinetic_energy_and_motion": "Pd 88%"}, {"frequency_cm-1": 98, "symmetry": "Bu", "allowed_in": "infrared", "gruneisen_parameter": 2.6, "slope_cm-1_per_GPa": 1.8, "kinetic_energy_and_motion": "Pd 95%"}, {"frequency_cm-1": 99, "symmetry": "Ag", "allowed_in": "Raman", "gruneisen_parameter": 2.8, "slope_cm-1_per_GPa": 1.9, "kinetic_energy_and_motion": "Pd 87%"}, {"frequency_cm-1": 100, "symmetry": "Bu", "allowed_in": "infrared", "gruneisen_parameter": 2.6, "slope_cm-1_per_GPa": 1.8, "kinetic_energy_and_motion": "Pd 78%, Se 22%"}, {"frequency_cm-1": 100, "symmetry": "Au", "allowed_in": "infrared", "gruneisen_parameter": 3.1, "slope_cm-1_per_GPa": 2.1, "kinetic_energy_and_motion": "Pd 95%"}, {"frequency_cm-1": 104, "symmetry": "Bg", "allowed_in": "Raman", "gruneisen_parameter": 3.0, "slope_cm-1_per_GPa": 2.2, "kinetic_energy_and_motion": "Pd 88%"}, {"frequency_cm-1": 110, "symmetry": "Au", "allowed_in": "infrared", "gruneisen_parameter": 2.8, "slope_cm-1_per_GPa": 2.2, "kinetic_energy_and_motion": "Pd 88%"}, {"frequency_cm-1": 114, "symmetry": "Ag", "allowed_in": "Raman", "gruneisen_parameter": 2.2, "slope_cm-1_per_GPa": 1.7, "kinetic_energy_and_motion": "Pd 79%, Se 21%"}, {"frequency_cm-1": 117, "symmetry": "Ag", "allowed_in": "Raman", "gruneisen_parameter": 2.8, "slope_cm-1_per_GPa": 2.3, "kinetic_energy_and_motion": "Pd 81%, Se 19%"}, {"frequency_cm-1": 118, "symmetry": "Bg", "allowed_in": "Raman", "gruneisen_parameter": 2.7, "slope_cm-1_per_GPa": 2.2, "kinetic_energy_and_motion": "Pd 93%"}, {"frequency_cm-1": 118, "symmetry": "Au", "allowed_in": "infrared", "gruneisen_parameter": 2.4, "slope_cm-1_per_GPa": 2.0, "kinetic_energy_and_motion": "Pd 99%"}, {"frequency_cm-1": 121, "symmetry": "Bu", "allowed_in": "infrared", "gruneisen_parameter": 2.8, "slope_cm-1_per_GPa": 2.4, "kinetic_energy_and_motion": "Pd 94%"}, {"frequency_cm-1": 123, "symmetry": "Au", "allowed_in": "infrared", "gruneisen_parameter": 2.9, "slope_cm-1_per_GPa": 2.4, "kinetic_energy_and_motion": "Pd 95%"}, {"frequency_cm-1": 128, "symmetry": "Ag", "allowed_in": "Raman", "gruneisen_parameter": 3.1, "slope_cm-1_per_GPa": 2.7, "kinetic_energy_and_motion": "Pd 89%"}, {"frequency_cm-1": 132, "symmetry": "Bg", "allowed_in": "Raman", "gruneisen_parameter": 2.4, "slope_cm-1_per_GPa": 2.2, "kinetic_energy_and_motion": "Pd 87%"}, {"frequency_cm-1": 135, "symmetry": "Bu", "allowed_in": "infrared", "gruneisen_parameter": 2.9, "slope_cm-1_per_GPa": 2.8, "kinetic_energy_and_motion": "Pd 90%"}, {"frequency_cm-1": 137, "symmetry": "Bg", "allowed_in": "Raman", "gruneisen_parameter": 2.4, "slope_cm-1_per_GPa": 2.3, "kinetic_energy_and_motion": "Pd 87%"}, {"frequency_cm-1": 137, "symmetry": "Au", "allowed_in": "infrared", "gruneisen_parameter": 2.5, "slope_cm-1_per_GPa": 2.3, "kinetic_energy_and_motion": "Pd 85%, Se 15%"}, {"frequency_cm-1": 139, "symmetry": "Bu", "allowed_in": "infrared", "gruneisen_parameter": 3.0, "slope_cm-1_per_GPa": 2.9, "kinetic_energy_and_motion": "Pd 97%"}, {"frequency_cm-1": 143, "symmetry": "Au", "allowed_in": "infrared", "gruneisen_parameter": 2.9, "slope_cm-1_per_GPa": 2.8, "kinetic_energy_and_motion": "Pd 95%"}, {"frequency_cm-1": 143, "symmetry": "Ag", "allowed_in": "Raman", "gruneisen_parameter": 2.5, "slope_cm-1_per_GPa": 2.5, "kinetic_energy_and_motion": "Pd 100%"}, {"frequency_cm-1": 152, "symmetry": "Bg", "allowed_in": "Raman", "gruneisen_parameter": 2.9, "slope_cm-1_per_GPa": 3.1, "kinetic_energy_and_motion": "Pd 85%"}, {"frequency_cm-1": 155, "symmetry": "Bu", "allowed_in": "infrared", "gruneisen_parameter": 2.7, "slope_cm-1_per_GPa": 2.9, "kinetic_energy_and_motion": "Pd 83%, Se 17%"}, {"frequency_cm-1": 169, "symmetry": "Au", "allowed_in": "infrared", "gruneisen_parameter": 2.8, "slope_cm-1_per_GPa": 3.3, "kinetic_energy_and_motion": "Pd 98%"}, {"frequency_cm-1": 170, "symmetry": "Bu", "allowed_in": "infrared", "gruneisen_parameter": 2.45, "slope_cm-1_per_GPa": 2.9, "kinetic_energy_and_motion": "Pd 63%, Se 37%; stretches Pd–Se"}, {"frequency_cm-1": 176, "symmetry": "Bu", "allowed_in": "infrared", "gruneisen_parameter": 2.47, "slope_cm-1_per_GPa": 3.0, "kinetic_energy_and_motion": "Pd 79%, Se 21%"}, {"frequency_cm-1": 176, "symmetry": "Ag", "allowed_in": "Raman", "gruneisen_parameter": 2.59, "slope_cm-1_per_GPa": 3.2, "kinetic_energy_and_motion": "Se 70%, Pd 30%; stretches Pd–Se"}, {"frequency_cm-1": 180, "symmetry": "Bg", "allowed_in": "Raman", "gruneisen_parameter": 2.49, "slope_cm-1_per_GPa": 3.1, "kinetic_energy_and_motion": "Se 61%, Pd 39%; stretches Pd–Se"}, {"frequency_cm-1": 184, "symmetry": "Au", "allowed_in": "infrared", "gruneisen_parameter": 2.26, "slope_cm-1_per_GPa": 2.9, "kinetic_energy_and_motion": "Se 65%, Pd 35%; stretches Pd–Se"}, {"frequency_cm-1": 198, "symmetry": "Au", "allowed_in": "infrared", "gruneisen_parameter": 1.85, "slope_cm-1_per_GPa": 2.5, "kinetic_energy_and_motion": "Se 74%, Pd 26%; stretches Pd–Se"}, {"frequency_cm-1": 202, "symmetry": "Bu", "allowed_in": "infrared", "gruneisen_parameter": 2.53, "slope_cm-1_per_GPa": 3.5, "kinetic_energy_and_motion": "Pd 55%, Se 45%; stretches Pd–Se"}, {"frequency_cm-1": 205, "symmetry": "Ag", "allowed_in": "Raman", "gruneisen_parameter": 2.11, "slope_cm-1_per_GPa": 3.0, "kinetic_energy_and_motion": "Se 76%, Pd 24%; stretches Pd–Se"}, {"frequency_cm-1": 205, "symmetry": "Bg", "allowed_in": "Raman", "gruneisen_parameter": 2.27, "slope_cm-1_per_GPa": 3.2, "kinetic_energy_and_motion": "Se 59%, Pd 41%; stretches Pd–Se"}, {"frequency_cm-1": 207, "symmetry": "Au", "allowed_in": "infrared", "gruneisen_parameter": 2.53, "slope_cm-1_per_GPa": 3.6, "kinetic_energy_and_motion": "Se 50%, Pd 50%; stretches Pd–Se"}, {"frequency_cm-1": 208, "symmetry": "Ag", "allowed_in": "Raman", "gruneisen_parameter": 2.05, "slope_cm-1_per_GPa": 3.0, "kinetic_energy_and_motion": "Se 60%, Pd 40%; stretches Pd–Se"}, {"frequency_cm-1": 218, "symmetry": "Bu", "allowed_in": "infrared", "gruneisen_parameter": 2.05, "slope_cm-1_per_GPa": 3.1, "kinetic_energy_and_motion": "Se 53%, Pd 47%; stretches Pd–Se"}, {"frequency_cm-1": 221, "symmetry": "Bg", "allowed_in": "Raman", "gruneisen_parameter": 1.76, "slope_cm-1_per_GPa": 2.7, "kinetic_energy_and_motion": "Se 69%, Pd 31%; stretches Pd–Se"}], "bulk_modulus_GPa": 144, "percent_change_of_axes_for_1_percent_of_volume": {"a": 0.38, "b": 0.22, "c": 0.39}}, "ground_state": {"method": "r²SCAN", "program": "dft", "energy_above_hull_meV_per_atom": 17, "magnetic_order": "none"}, "notes_on_the_results": {"notes": ["If it's really a metal, free electrons largely hide the infrared lines.", "A separate calculation of its harmonic spectrum, by frozen waves, found no imaginary mode at its own wavevectors."]}, "run_times": {"this_property": ["r²SCAN relaxation in a fixed cell, 9 runs (18 atoms, 336 k-points): from 32 s (1 step) to 70 s (4 steps) on 16 vCPUs (AMD EPYC), summing to 7.7 min.", "r²SCAN DFPT Γ-point phonons with their ground state, 3 runs (18 atoms, 336 k-points): 2.3 to 3.1 h each on 16 vCPUs (AMD EPYC), summing to 7.8 h.", "Together these used 126 vCPU-hours."]}}